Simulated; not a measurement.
{"formula": "PbLuCuSeS2", "space_group": "Cmcm", "property": "Bader charges", "method": {"name": "r²SCAN, with Bader's analysis of the density", "program": "our DFT code", "known_error": "In our tests on over 100 crystals, our DFT code's and VASP's mean charges of an element differed by 0.01 e in the median, and by about 0.3 e at most, in perchlorates, where our DFT code's match a calculation with all the electrons."}, "notes": ["A Bader charge is not an oxidation state: in a salt it's usually smaller, and in an alloy it also counts how the atoms share the space.", "Our own script averages the atoms' charges, and gives any maximum of the density on a bond between two like atoms of a non-metal or metalloid to those atoms.", "The values leave out spin–orbit coupling.", "The remaining notes are on the crystal's structure and ground state.", "r²SCAN puts Cu's and Ag's filled d levels too high, so such a compound's gap is typically 0.6 to 1.1 eV too narrow, and can close.", "With spin–orbit coupling a gap in r²SCAN is usually too narrow, so it needn't be nearer the real one than the gap without."], "values": {"mean_charges_e": {"Pb": 1.12, "Lu": 1.95, "Cu": 0.36, "Se": -1.08, "S": -1.18}, "mean_basin_volumes_Å3": {"Pb": 24.0, "Lu": 13.8, "Cu": 13.0, "Se": 28.1, "S": 27.2}}, "structure": {"cell": {"a": 3.905, "b": 13.181, "c": 10.358}, "sites": [["Pb", "4c", 0, 0.2346, 0.25], ["Lu", "4a", 0, 0, 0], ["Cu", "4c", 0, 0.5341, 0.25], ["Se", "4c", 0, 0.9165, 0.25], ["S", "8f", 0, 0.3689, 0.5661]], "relaxed_in": "r²SCAN", "starting_structure": "a calculated one from the Open Quantum Materials Database"}, "ground_state": {"method": "r²SCAN", "program": "our DFT code", "energy_above_hull_meV_per_atom": 48, "magnetic_order": "none"}, "run_times": {"this_property": ["Our DFT code, r²SCAN single point with Bader charges (12 atoms, 180 k-points): 19 s on 4 vCPUs (AMD EPYC)."]}}